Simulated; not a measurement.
{"formula": "Ti8CuAg3", "space_group": "P4/mmm", "property": "optical response and colour of a metal", "method": {"name": "r²SCAN", "program": "dft", "known_error": "In our tests on 21 metals, its reflectance near 633 nm missed the measured one by 4 percentage points in the median, but by 19 to 28 in copper, TiN and AuAl₂, and in an earlier test by 38 in VN."}, "notes": ["The spectrum is that of independent particles, without local fields or spin–orbit coupling. The free electrons' damping isn't calculated, but taken as 0.1 eV. The transitions between bands are smeared by 0.1 eV, and their lifetimes, which would smooth peaks and dips, are left out.", "A reflectance is a flat surface's at normal incidence, and the colour is that of its mirror reflection in daylight. They and ε are means over polarisations. The film is free-standing and has that mean ε, and the sunlight is AM1.5G. The sphere is far smaller than the wavelength, and a value for a range is a mean over photon energy.", "r²SCAN puts the filled d bands of Ag too high, so any transitions from them begin too low, in a true metal by some tenths of an eV.", "The lowest plasmon is taken as the first energy at which ε₁ rises through zero with an ε₂ under 2, or under 5 if that zero is sharp. The strongest peak of energy loss can lie far higher. Over 8 eV ε₁ often grazes zero, so the plasmon can be many eV wide, and another zero could have counted. Its energy hasn't been tested against measurement."], "values": {"unscreened_plasma_energy_of_free_electrons_eV": 3.02, "least_unscreened_plasma_energy_over_polarisations_eV": 2.4, "polarisation_of_plasmon_and_onset": "across c", "lowest_plasmon_eV": 11.69, "interband_onset_eV": null, "reflectance_percent": {"450 nm": 59, "550 nm": 61, "633 nm": 60, "650 nm": 61}, "permittivity_at_633_nm": {"ε1": -1.4, "ε2": 29}, "interband_ε2": {"0.5 eV": 44, "0.75 eV": 40, "1 eV": 34, "1.25 eV": 32, "1.5 eV": 33, "2 eV": 28, "3 eV": 12, "5 eV": 5.9}, "plasmonic_quality_−ε1/ε2_at_633_nm": 0.05, "colour_CIELAB": {"L*": 82, "a*": -3, "b*": 2, "C*": 3}, "sunlight_absorbed_by_an_opaque_piece_percent": 40, "daylight_through_a_10_nm_film_percent": 16, "width_of_hyperbolic_range_eV": 0.0, "absorption_of_a_small_sphere_in_water_um2_per_um3": {"400 to 700 nm": 14, "700 to 1350 nm": 3.9}, "mean_interband_ε2_from_800_to_2500_nm": 36}, "structure": {"cell": {"a": 2.934, "c": 23.151}, "sites": [["Ti", "2g", 0, 0, 0.1547], ["Ti", "2g", 0, 0, 0.3311], ["Ti", "2h", 0.5, 0.5, 0.0737], ["Ti", "2h", 0.5, 0.5, 0.4116], ["Cu", "1a", 0, 0, 0], ["Ag", "1b", 0, 0, 0.5], ["Ag", "2h", 0.5, 0.5, 0.2429]], "relaxed_in": "r²SCAN", "starting_structure": "a guess, made by putting other elements into another crystal's structure, and relaxing or resizing it with learned potentials"}, "ground_state": {"method": "r²SCAN", "program": "dft", "energy_above_hull_meV_per_atom": 0, "magnetic_order": "none"}, "notes_on_the_results": {"notes": ["The free electrons' plasma energy is 3.02 eV (3.3 across c and 2.4 along c). The plasmon is given for light polarised across c, where the crystal conducts best. That polarisation's ε₁ first rises through zero at 0.46 eV, but with an ε₂ of 53 that is too damped to count as a plasmon. The lowest zero that is sharp, or has little loss, is the plasmon at 11.69 eV.", "Up to 8 eV, the mean ε₂ of the transitions between bands has a local peak of 7.8 at 6.0 eV. For light polarised across c, the ε₂ of the transitions between bands is already over 1 at 0.3 eV, the lowest energy that is looked at, so no onset is given. A clear window, in which it stays under 1 just above the plasmon, is looked for only where the plasmon lies under 5 eV.", "Between 0.5 and 5 eV, a small sphere of it in water absorbs with its most prominent peak at 4.84 eV, where its cross-section for each volume is 86 μm² per μm³ and ε is −3.2 + 5.0i for the polarisation that absorbs most. The sphere's plasmon needs ε₁ near −3.5 and a small ε₂.", "From 5.30 eV to 6.01 eV, ε₁ is negative for one polarisation and positive for another, and that is the widest of several such stretches. But to count as hyperbolic it has to be larger in size than ε₂ in both, and no such range is 0.05 eV wide. Within that stretch it comes nearest at 5.64 eV, where ε is −2.0 + 8.1i across c and 1.1 + 5.9i along c."]}, "run_times": {"this_property": ["r²SCAN single point with independent-particle optics (12 atoms, 288 k-points, 144-point k-mesh for the optics, 188 bands, k·p interpolation between the k-points): 3.2 min on 4 vCPUs (AMD EPYC)."]}}